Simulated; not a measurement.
{"material": "amorphous Nb₀.₇Ti₀.₃O₂.₃₅ on 4H-SiC", "family": "amorphous insulators on GaN and silicon carbide", "design": {"channel": "4H-SiC", "host": "Nb", "guest": "Ti", "share": 0.3, "nitrogen": 0}, "what": "one periodic stack of amorphous Nb₀.₇Ti₀.₃O₂.₃₅ and 4H-SiC(0001), with two interfaces", "formula": "Nb20Ti8C120H24O78Si120", "method": "Quenched from the melt with the learned potential PET-MAD, and partly relaxed in r²SCAN with the channel's inner planes held. The barriers use this stack's line-up, HSE06 edges for the channel, and dielectric-dependent PBE0 edges for the vibrating glass. The channel is two mirrored halves, whose backs are capped with hydrogen and face each other across a gap.", "check_against_measurements": {"summary": "Barriers for holes were compared with 18 photoemission values from three groups, mostly of simple oxides on GaN. A change of insulator within one group's values was 0.63 eV off, against 1.03 eV for predicting no change, but among the metal oxides alone it was hardly better than predicting no change. Barriers for electrons failed the same check (1.6 eV off, no better than no change), and oxynitrides, the interface's own dipole and the other properties are unchecked.", "properties": {"barrier for holes": {"bar": "missed, with an error in a change of 0.63 eV, where 0.5 was allowed and predicting no change gives 1.03", "least_change_taken_as_resolved": "0.65 eV"}}, "failed": {"barrier for electrons": "an error in a change of 1.63 eV, against a bar of 0.50 and 1.60 for predicting no change"}}, "known_limit": "Against 12 measured cases on GaN and SiC, ten of this method's conduction edges were within about 0.8 eV, as often high as low. MgO's was about 3 eV too low, and that of an oxide of Al and Ti 1.5 eV too high. So a change in the barrier for electrons between insulators was no better than predicting none.", "caveats": ["By our own rule, a cell is partly crystallised if its cations' strongest Bragg peak is over half a perfect crystal's. Glassy ones have 0.15 to 0.4 of it, and some lie between.", "The hybrid's gaps of these glasses can miss those of real films by about 2 eV either way. Silica's is 9.9 eV against a measured 8.9 (Afanas'ev and Stesmans, 2000), and MgO's barriers on GaN are 2.3 eV for holes and 0.1 for electrons, against a measured 1.2 and 2.8 (Supardan and colleagues, 2019)."], "quench_ps": 14.1, "partly_crystallised": false, "strongest_bragg_peak_of_the_cations": 0.237, "barriers_ev": {"electrons": -0.024, "holes": 2.2}, "r2scan_gap_at_one_k_point_ev": 1.317, "largest_force_left_ev_angstrom": 0.143, "structure_from_learned_potential": {"lattice_angstrom": [[9.228, 5.328, 0.0], [-9.228, 5.328, 0.0], [0.0, 0.0, 46.318]], "sites_fractional": [["Si", 0.9992, 0.5002, 0.5915], ["Si", 0.1662, 0.8319, 0.5911], ["Si", 0.0055, 0.0046, 0.5929], ["Si", 0.168, 0.3362, 0.5905], ["Si", 0.3345, 0.6684, 0.589], ["Si", 0.3341, 0.1701, 0.5921], ["Si", 0.4967, 0.5009, 0.5911], ["Si", 0.6645, 0.8338, 0.5924], ["Si", 0.5002, 0.9982, 0.5918], ["Si", 0.6641, 0.3351, 0.5905], ["Si", 0.834, 0.6699, 0.5944], ["Si", 0.8367, 0.1715, 0.5925], ["C", 0.1659, 0.666, 0.5774], ["C", 0.3339, 0.0018, 0.5791], ["C", 0.1686, 0.1694, 0.5778], ["C", 0.333, 0.5018, 0.5768], ["C", 0.5009, 0.8346, 0.5769], ["C", 0.4981, 0.3349, 0.5774], ["C", 0.6671, 0.6679, 0.5793], ["C", 0.8346, 0.0015, 0.5799], ["C", 0.667, 0.1671, 0.5789], ["C", 0.8334, 0.5029, 0.5789], ["C", 0.9999, 0.8348, 0.579], ["C", 0.0006, 0.3352, 0.5776], ["Si", 0.1662, 0.6663, 0.5369], ["Si", 0.3334, 0.0005, 0.5377], ["Si", 0.167, 0.1669, 0.5373], ["Si", 0.3333, 0.5001, 0.5366], ["Si", 0.5004, 0.8337, 0.5368], ["Si", 0.4993, 0.3335, 0.5371], ["Si", 0.6671, 0.6669, 0.538], ["Si", 0.8336, 0.0002, 0.5382], ["Si", 0.6668, 0.1664, 0.5376], ["Si", 0.8334, 0.5011, 0.5377], ["Si", 0.9995, 0.8334, 0.5379], ["Si", 0.9999, 0.3335, 0.5372], ["C", 0.1667, 0.5, 0.5238], ["C", 0.3333, 0.8333, 0.5238], ["C", 0.1667, 1.0, 0.5238], ["C", 0.3333, 0.3333, 0.5238], ["C", 0.5, 0.6667, 0.5238], ["C", 0.5, 0.1667, 0.5238], ["C", 0.6667, 0.5, 0.5238], ["C", 0.8333, 0.8333, 0.5238], ["C", 0.6667, 1.0, 0.5238], ["C", 0.8333, 0.3333, 0.5238], ["C", 0.0, 0.6667, 0.5238], ["C", 0.0, 0.1667, 0.5238], ["Si", 0.1667, 0.5, 0.4829], ["Si", 0.3333, 0.8333, 0.4829], ["Si", 0.1667, 1.0, 0.4829], ["Si", 0.3333, 0.3333, 0.4829], ["Si", 0.5, 0.6667, 0.4829], ["Si", 0.5, 0.1667, 0.4829], ["Si", 0.6667, 0.5, 0.4829], ["Si", 0.8333, 0.8333, 0.4829], ["Si", 0.6667, 1.0, 0.4829], ["Si", 0.8333, 0.3333, 0.4829], ["Si", 0.0, 0.6667, 0.4829], ["Si", 0.0, 0.1667, 0.4829], ["C", 0.1667, 0.6667, 0.4693], ["C", 0.3333, 0.0, 0.4693], ["C", 0.1667, 0.1667, 0.4693], ["C", 0.3333, 0.5, 0.4693], ["C", 0.5, 0.8333, 0.4693], ["C", 0.5, 0.3333, 0.4693], ["C", 0.6667, 0.6667, 0.4693], ["C", 0.8333, 0.0, 0.4693], ["C", 0.6667, 0.1667, 0.4693], ["C", 0.8333, 0.5, 0.4693], ["C", 0.0, 0.8333, 0.4693], ["C", 0.0, 0.3333, 0.4693], ["Si", 0.1667, 0.6667, 0.4286], ["Si", 0.3333, 0.0, 0.4286], ["Si", 0.1667, 0.1667, 0.4286], ["Si", 0.3333, 0.5, 0.4286], ["Si", 0.5, 0.8333, 0.4286], ["Si", 0.5, 0.3333, 0.4286], ["Si", 0.6667, 0.6667, 0.4286], ["Si", 0.8333, 0.0, 0.4286], ["Si", 0.6667, 0.1667, 0.4286], ["Si", 0.8333, 0.5, 0.4286], ["Si", 0.0, 0.8333, 0.4286], ["Si", 0.0, 0.3333, 0.4286], ["C", 1.0, 0.5, 0.4151], ["C", 0.1667, 0.8333, 0.4151], ["C", 0.0, 0.0, 0.4151], ["C", 0.1667, 0.3333, 0.4151], ["C", 0.3333, 0.6667, 0.4151], ["C", 0.3333, 0.1667, 0.4151], ["C", 0.5, 0.5, 0.4151], ["C", 0.6667, 0.8333, 0.4151], ["C", 0.5, 1.0, 0.4151], ["C", 0.6667, 0.3333, 0.4151], ["C", 0.8333, 0.6667, 0.4151], ["C", 0.8333, 0.1667, 0.4151], ["Si", 1.0, 0.5, 0.3742], ["Si", 0.1667, 0.8333, 0.3742], ["Si", 0.0, 0.0, 0.3742], ["Si", 0.1667, 0.3333, 0.3742], ["Si", 0.3333, 0.6667, 0.3742], ["Si", 0.3333, 0.1667, 0.3742], ["Si", 0.5, 0.5, 0.3742], ["Si", 0.6667, 0.8333, 0.3742], ["Si", 0.5, 1.0, 0.3742], ["Si", 0.6667, 0.3333, 0.3742], ["Si", 0.8333, 0.6667, 0.3742], ["Si", 0.8333, 0.1667, 0.3742], ["C", 0.1667, 0.6667, 0.3606], ["C", 0.3333, 0.0, 0.3606], ["C", 0.1667, 0.1667, 0.3606], ["C", 0.3333, 0.5, 0.3606], ["C", 0.5, 0.8333, 0.3606], ["C", 0.5, 0.3333, 0.3606], ["C", 0.6667, 0.6667, 0.3606], ["C", 0.8333, 0.0, 0.3606], ["C", 0.6667, 0.1667, 0.3606], ["C", 0.8333, 0.5, 0.3606], ["C", 0.0, 0.8333, 0.3606], ["C", 0.0, 0.3333, 0.3606], ["H", 0.1667, 0.6667, 0.3375], ["H", 0.3333, 0.0, 0.3375], ["H", 0.1667, 0.1667, 0.3375], ["H", 0.3333, 0.5, 0.3375], ["H", 0.5, 0.8333, 0.3375], ["H", 0.5, 0.3333, 0.3375], ["H", 0.6667, 0.6667, 0.3375], ["H", 0.8333, 0.0, 0.3375], ["H", 0.6667, 0.1667, 0.3375], ["H", 0.8333, 0.5, 0.3375], ["H", 0.0, 0.8333, 0.3375], ["H", 0.0, 0.3333, 0.3375], ["Si", 0.0014, 0.4962, 0.0021], ["Si", 0.1589, 0.8243, 0.9972], ["Si", 0.9985, 0.0089, 0.9979], ["Si", 0.1691, 0.3366, 0.0006], ["Si", 0.3309, 0.6681, 0.0009], ["Si", 0.3354, 0.1718, 0.9977], ["Si", 0.5004, 0.5016, 0.9996], ["Si", 0.6628, 0.8345, 0.0002], ["Si", 0.4984, 0.0, 1.0], ["Si", 0.6719, 0.3345, 0.9988], ["Si", 0.8331, 0.6691, 0.9976], ["Si", 0.8273, 0.1631, 0.0012], ["C", 0.1644, 0.6659, 0.0146], ["C", 0.3278, 0.9983, 0.0106], ["C", 0.1684, 0.1689, 0.0128], ["C", 0.3344, 0.5026, 0.014], ["C", 0.4972, 0.8336, 0.0142], ["C", 0.5031, 0.3346, 0.0125], ["C", 0.6673, 0.6681, 0.0124], ["C", 0.831, 0.9991, 0.0138], ["C", 0.6636, 0.1668, 0.0144], ["C", 0.8355, 0.5035, 0.0128], ["C", 0.9989, 0.8374, 0.0109], ["C", 0.9983, 0.3284, 0.0143], ["Si", 0.1664, 0.6671, 0.0547], ["Si", 0.3318, 0.9996, 0.0531], ["Si", 0.167, 0.1667, 0.0539], ["Si", 0.3336, 0.5005, 0.0545], ["Si", 0.4996, 0.8334, 0.0545], ["Si", 0.5006, 0.3332, 0.0536], ["Si", 0.6671, 0.6669, 0.0537], ["Si", 0.8332, 0.9997, 0.0543], ["Si", 0.6658, 0.1667, 0.0545], ["Si", 0.8334, 0.501, 0.0539], ["Si", 0.9999, 0.8343, 0.0531], ["Si", 0.9998, 0.3321, 0.0548], ["C", 0.1667, 0.5, 0.0678], ["C", 0.3333, 0.8333, 0.0678], ["C", 0.1667, 1.0, 0.0678], ["C", 0.3333, 0.3333, 0.0678], ["C", 0.5, 0.6667, 0.0678], ["C", 0.5, 0.1667, 0.0678], ["C", 0.6667, 0.5, 0.0678], ["C", 0.8333, 0.8333, 0.0678], ["C", 0.6667, 1.0, 0.0678], ["C", 0.8333, 0.3333, 0.0678], ["C", 0.0, 0.6667, 0.0678], ["C", 0.0, 0.1667, 0.0678], ["Si", 0.1667, 0.5, 0.1087], ["Si", 0.3333, 0.8333, 0.1087], ["Si", 0.1667, 1.0, 0.1087], ["Si", 0.3333, 0.3333, 0.1087], ["Si", 0.5, 0.6667, 0.1087], ["Si", 0.5, 0.1667, 0.1087], ["Si", 0.6667, 0.5, 0.1087], ["Si", 0.8333, 0.8333, 0.1087], ["Si", 0.6667, 1.0, 0.1087], ["Si", 0.8333, 0.3333, 0.1087], ["Si", 0.0, 0.6667, 0.1087], ["Si", 0.0, 0.1667, 0.1087], ["C", 0.1667, 0.6667, 0.1223], ["C", 0.3333, 0.0, 0.1223], ["C", 0.1667, 0.1667, 0.1223], ["C", 0.3333, 0.5, 0.1223], ["C", 0.5, 0.8333, 0.1223], ["C", 0.5, 0.3333, 0.1223], ["C", 0.6667, 0.6667, 0.1223], ["C", 0.8333, 0.0, 0.1223], ["C", 0.6667, 0.1667, 0.1223], ["C", 0.8333, 0.5, 0.1223], ["C", 0.0, 0.8333, 0.1223], ["C", 0.0, 0.3333, 0.1223], ["Si", 0.1667, 0.6667, 0.1631], ["Si", 0.3333, 0.0, 0.1631], ["Si", 0.1667, 0.1667, 0.1631], ["Si", 0.3333, 0.5, 0.1631], ["Si", 0.5, 0.8333, 0.1631], ["Si", 0.5, 0.3333, 0.1631], ["Si", 0.6667, 0.6667, 0.1631], ["Si", 0.8333, 0.0, 0.1631], ["Si", 0.6667, 0.1667, 0.1631], ["Si", 0.8333, 0.5, 0.1631], ["Si", 0.0, 0.8333, 0.1631], ["Si", 0.0, 0.3333, 0.1631], ["C", 1.0, 0.5, 0.1766], ["C", 0.1667, 0.8333, 0.1766], ["C", 0.0, 0.0, 0.1766], ["C", 0.1667, 0.3333, 0.1766], ["C", 0.3333, 0.6667, 0.1766], ["C", 0.3333, 0.1667, 0.1766], ["C", 0.5, 0.5, 0.1766], ["C", 0.6667, 0.8333, 0.1766], ["C", 0.5, 1.0, 0.1766], ["C", 0.6667, 0.3333, 0.1766], ["C", 0.8333, 0.6667, 0.1766], ["C", 0.8333, 0.1667, 0.1766], ["Si", 1.0, 0.5, 0.2174], ["Si", 0.1667, 0.8333, 0.2174], ["Si", 0.0, 0.0, 0.2174], ["Si", 0.1667, 0.3333, 0.2174], ["Si", 0.3333, 0.6667, 0.2174], ["Si", 0.3333, 0.1667, 0.2174], ["Si", 0.5, 0.5, 0.2174], ["Si", 0.6667, 0.8333, 0.2174], ["Si", 0.5, 1.0, 0.2174], ["Si", 0.6667, 0.3333, 0.2174], ["Si", 0.8333, 0.6667, 0.2174], ["Si", 0.8333, 0.1667, 0.2174], ["C", 0.1667, 0.6667, 0.2311], ["C", 0.3333, 0.0, 0.2311], ["C", 0.1667, 0.1667, 0.2311], ["C", 0.3333, 0.5, 0.2311], ["C", 0.5, 0.8333, 0.2311], ["C", 0.5, 0.3333, 0.2311], ["C", 0.6667, 0.6667, 0.2311], ["C", 0.8333, 0.0, 0.2311], ["C", 0.6667, 0.1667, 0.2311], ["C", 0.8333, 0.5, 0.2311], ["C", 0.0, 0.8333, 0.2311], ["C", 0.0, 0.3333, 0.2311], ["H", 0.1667, 0.6667, 0.2542], ["H", 0.3333, 0.0, 0.2542], ["H", 0.1667, 0.1667, 0.2542], ["H", 0.3333, 0.5, 0.2542], ["H", 0.5, 0.8333, 0.2542], ["H", 0.5, 0.3333, 0.2542], ["H", 0.6667, 0.6667, 0.2542], ["H", 0.8333, 0.0, 0.2542], ["H", 0.6667, 0.1667, 0.2542], ["H", 0.8333, 0.5, 0.2542], ["H", 0.0, 0.8333, 0.2542], ["H", 0.0, 0.3333, 0.2542], ["O", 0.2092, 0.2233, 0.7298], ["Nb", 0.9208, 0.6232, 0.8136], ["Nb", 0.8119, 0.8307, 0.8648], ["O", 0.7028, 0.3381, 0.9641], ["Ti", 0.8779, 0.316, 0.7768], ["O", 0.6399, 0.8286, 0.6275], ["O", 0.0035, 0.6772, 0.6778], ["O", 0.568, 0.3354, 0.7202], ["O", 0.5415, 0.3787, 0.7769], ["O", 0.6045, 0.7281, 0.8722], ["O", 0.7983, 0.3965, 0.7427], ["O", 0.8273, 0.7006, 0.8948], ["O", 0.4734, 0.4912, 0.6262], ["O", 0.3874, 0.9552, 0.7861], ["O", 0.7181, 0.4512, 0.8283], ["Nb", 0.8315, 0.3095, 0.937], ["O", 0.1403, 0.7411, 0.9066], ["Nb", 0.6868, 0.257, 0.7122], ["O", 0.1895, 0.3509, 0.965], ["O", 0.3462, 0.3375, 0.6702], ["O", 0.8544, 0.1969, 0.6275], ["Nb", 0.6879, 0.5107, 0.7463], ["O", 0.0817, 0.0274, 0.8133], ["Nb", 0.8295, 0.8849, 0.7223], ["O", 0.9975, 0.3285, 0.7451], ["O", 0.644, 0.3334, 0.6252], ["O", 0.8344, 0.6717, 0.9618], ["O", 0.4317, 0.4817, 0.9078], ["O", 0.8542, 0.8515, 0.6799], ["Nb", 0.581, 0.2984, 0.8076], ["O", 0.1322, 0.7762, 0.9625], ["O", 0.236, 0.0608, 0.7688], ["O", 0.0335, 0.0239, 0.6276], ["O", 0.5217, 0.5559, 0.7404], ["O", 0.1597, 0.5078, 0.6652], ["O", 0.8093, 0.6089, 0.7774], ["Nb", 0.2033, 0.0352, 0.7299], ["O", 0.4584, 0.65, 0.6743], ["O", 0.8257, 0.8999, 0.7664], ["O", 0.0351, 0.9137, 0.9248], ["O", 0.6337, 0.8231, 0.7137], ["Nb", 0.2403, 0.9818, 0.8088], ["Nb", 0.329, 0.3496, 0.9401], ["O", 0.0026, 0.5002, 0.627], ["Nb", 0.6234, 0.9639, 0.9372], ["O", 0.3123, 0.661, 0.8635], ["Nb", 0.9431, 0.7215, 0.9261], ["Ti", 0.3316, 0.4845, 0.6534], ["O", 0.6516, 0.8457, 0.9655], ["O", 0.1746, 0.3447, 0.6259], ["O", 0.868, 0.7501, 0.8354], ["O", 0.8563, 0.3156, 0.6848], ["Ti", 0.4872, 0.8214, 0.6484], ["O", 0.02, 0.8885, 0.7296], ["Nb", 0.9903, 0.0811, 0.9219], ["Nb", 0.9032, 0.0035, 0.8011], ["O", 0.9609, 0.9987, 0.88], ["Ti", 0.4464, 0.9412, 0.7511], ["O", 0.9251, 0.1825, 0.7937], ["Nb", 0.4455, 0.6453, 0.7203], ["Nb", 0.428, 0.6466, 0.8923], ["O", 0.3427, 0.2016, 0.9623], ["Nb", 0.5236, 0.3231, 0.6566], ["O", 0.5594, 0.1945, 0.6763], ["O", 0.9299, 0.5107, 0.9223], ["O", 0.6862, 0.2191, 0.7907], ["O", 0.7792, 0.9649, 0.9174], ["O", 0.1928, 0.2115, 0.9138], ["O", 0.4963, 0.9725, 0.6269], ["O", 0.0144, 0.4727, 0.9671], ["O", 0.0597, 0.2345, 0.6744], ["O", 0.3413, 0.6706, 0.6253], ["Ti", 0.1827, 0.731, 0.8667], ["O", 0.3383, 0.1813, 0.628], ["O", 0.9942, 0.0458, 0.9635], ["O", 0.6239, 0.0885, 0.7329], ["O", 0.8374, 0.6793, 0.6296], ["O", 0.022, 0.6127, 0.8483], ["O", 0.1896, 0.0537, 0.6831], ["O", 0.9625, 0.2489, 0.9213], ["O", 0.3323, 0.9608, 0.7254], ["Ti", 0.9724, 0.3308, 0.6547], ["O", 0.2452, 0.8944, 0.8457], ["O", 0.3115, 0.666, 0.9658], ["O", 0.1644, 0.8106, 0.626], ["O", 0.808, 0.1556, 0.9661], ["O", 0.9605, 0.4755, 0.7963], ["O", 0.9146, 0.0786, 0.7176], ["O", 0.7778, 0.6523, 0.7174], ["O", 0.4008, 0.7522, 0.7461], ["O", 0.5061, 0.9965, 0.965], ["O", 0.3308, 0.8059, 0.6724], ["Nb", 0.1534, 0.6174, 0.9391], ["O", 0.2527, 0.4839, 0.7133], ["O", 0.7759, 0.9345, 0.8318], ["Ti", 0.8314, 0.6824, 0.6709], ["Ti", 0.1663, 0.1456, 0.6553], ["O", 0.4874, 0.4942, 0.9647], ["O", 0.0853, 0.7832, 0.7984], ["O", 0.3985, 0.1659, 0.8236], ["O", 0.4754, 0.8135, 0.9145], ["Nb", 0.0919, 0.2894, 0.7171], ["Nb", 0.1508, 0.6827, 0.6565], ["O", 0.6763, 0.1548, 0.9184], ["O", 0.6562, 0.5, 0.6702], ["O", 0.2273, 0.5398, 0.9145]]}, "structure_after_r2scan": {"lattice_angstrom": [[9.228, 5.328, 0.0], [-9.228, 5.328, 0.0], [0.0, 0.0, 46.318]], "sites_fractional": [["Si", 0.0003, 0.4989, 0.5914], ["Si", 0.1663, 0.8307, 0.5913], ["Si", 0.0053, 0.0029, 0.5929], ["Si", 0.168, 0.3345, 0.5912], ["Si", 0.3345, 0.6672, 0.5894], ["Si", 0.3346, 0.1687, 0.592], ["Si", 0.4973, 0.5001, 0.5915], ["Si", 0.6651, 0.833, 0.5924], ["Si", 0.5007, 0.9977, 0.5918], ["Si", 0.6647, 0.334, 0.5906], ["Si", 0.8342, 0.6683, 0.593], ["Si", 0.8373, 0.1703, 0.5924], ["C", 0.1665, 0.6654, 0.5775], ["C", 0.3341, 0.0005, 0.5792], ["C", 0.1688, 0.1684, 0.5781], ["C", 0.333, 0.5006, 0.5774], ["C", 0.5009, 0.8335, 0.5771], ["C", 0.4989, 0.3343, 0.5776], ["C", 0.6668, 0.6669, 0.5792], ["C", 0.8349, 0.0005, 0.58], ["C", 0.6676, 0.1666, 0.579], ["C", 0.834, 0.5011, 0.5788], ["C", 0.0008, 0.8342, 0.5788], ["C", 0.0015, 0.3341, 0.5777], ["Si", 0.1663, 0.6661, 0.537], ["Si", 0.3334, 0.0002, 0.5377], ["Si", 0.1671, 0.1669, 0.5374], ["Si", 0.3331, 0.4998, 0.5369], ["Si", 0.5003, 0.8334, 0.5369], ["Si", 0.4993, 0.3335, 0.5372], ["Si", 0.6667, 0.6667, 0.5378], ["Si", 0.8336, 1.0, 0.5381], ["Si", 0.6668, 0.1663, 0.5377], ["Si", 0.8335, 0.5004, 0.5376], ["Si", 0.9999, 0.8336, 0.5378], ["Si", 0.0002, 0.3334, 0.5372], ["C", 0.1667, 0.5, 0.5238], ["C", 0.3333, 0.8333, 0.5238], ["C", 0.1667, 1.0, 0.5238], ["C", 0.3333, 0.3333, 0.5238], ["C", 0.5, 0.6667, 0.5238], ["C", 0.5, 0.1667, 0.5238], ["C", 0.6667, 0.5, 0.5238], ["C", 0.8333, 0.8333, 0.5238], ["C", 0.6667, 1.0, 0.5238], ["C", 0.8333, 0.3333, 0.5238], ["C", 0.0, 0.6667, 0.5238], ["C", 0.0, 0.1667, 0.5238], ["Si", 0.1667, 0.5, 0.4829], ["Si", 0.3333, 0.8333, 0.4829], ["Si", 0.1667, 1.0, 0.4829], ["Si", 0.3333, 0.3333, 0.4829], ["Si", 0.5, 0.6667, 0.4829], ["Si", 0.5, 0.1667, 0.4829], ["Si", 0.6667, 0.5, 0.4829], ["Si", 0.8333, 0.8333, 0.4829], ["Si", 0.6667, 1.0, 0.4829], ["Si", 0.8333, 0.3333, 0.4829], ["Si", 0.0, 0.6667, 0.4829], ["Si", 0.0, 0.1667, 0.4829], ["C", 0.1667, 0.6667, 0.4693], ["C", 0.3333, 0.0, 0.4693], ["C", 0.1667, 0.1667, 0.4693], ["C", 0.3333, 0.5, 0.4693], ["C", 0.5, 0.8333, 0.4693], ["C", 0.5, 0.3333, 0.4693], ["C", 0.6667, 0.6667, 0.4693], ["C", 0.8333, 0.0, 0.4693], ["C", 0.6667, 0.1667, 0.4693], ["C", 0.8333, 0.5, 0.4693], ["C", 0.0, 0.8333, 0.4693], ["C", 0.0, 0.3333, 0.4693], ["Si", 0.1667, 0.6667, 0.4286], ["Si", 0.3333, 0.0, 0.4286], ["Si", 0.1667, 0.1667, 0.4286], ["Si", 0.3333, 0.5, 0.4286], ["Si", 0.5, 0.8333, 0.4286], ["Si", 0.5, 0.3333, 0.4286], ["Si", 0.6667, 0.6667, 0.4286], ["Si", 0.8333, 0.0, 0.4286], ["Si", 0.6667, 0.1667, 0.4286], ["Si", 0.8333, 0.5, 0.4286], ["Si", 0.0, 0.8333, 0.4286], ["Si", 0.0, 0.3333, 0.4286], ["C", 1.0, 0.5, 0.4151], ["C", 0.1667, 0.8333, 0.4151], ["C", 0.0, 0.0, 0.4151], ["C", 0.1667, 0.3333, 0.4151], ["C", 0.3333, 0.6667, 0.4151], ["C", 0.3333, 0.1667, 0.4151], ["C", 0.5, 0.5, 0.4151], ["C", 0.6667, 0.8333, 0.4151], ["C", 0.5, 1.0, 0.4151], ["C", 0.6667, 0.3333, 0.4151], ["C", 0.8333, 0.6667, 0.4151], ["C", 0.8333, 0.1667, 0.4151], ["Si", 1.0, 0.5, 0.3742], ["Si", 0.1667, 0.8333, 0.3742], ["Si", 0.0, 0.0, 0.3742], ["Si", 0.1667, 0.3333, 0.3742], ["Si", 0.3333, 0.6667, 0.3742], ["Si", 0.3333, 0.1667, 0.3742], ["Si", 0.5, 0.5, 0.3742], ["Si", 0.6667, 0.8333, 0.3742], ["Si", 0.5, 1.0, 0.3742], ["Si", 0.6667, 0.3333, 0.3742], ["Si", 0.8333, 0.6667, 0.3742], ["Si", 0.8333, 0.1667, 0.3742], ["C", 0.1667, 0.6667, 0.3606], ["C", 0.3333, 0.0, 0.3606], ["C", 0.1667, 0.1667, 0.3606], ["C", 0.3333, 0.5, 0.3606], ["C", 0.5, 0.8333, 0.3606], ["C", 0.5, 0.3333, 0.3606], ["C", 0.6667, 0.6667, 0.3606], ["C", 0.8333, 0.0, 0.3606], ["C", 0.6667, 0.1667, 0.3606], ["C", 0.8333, 0.5, 0.3606], ["C", 0.0, 0.8333, 0.3606], ["C", 0.0, 0.3333, 0.3606], ["H", 0.1667, 0.6667, 0.3375], ["H", 0.3333, 0.0, 0.3375], ["H", 0.1667, 0.1667, 0.3375], ["H", 0.3333, 0.5, 0.3375], ["H", 0.5, 0.8333, 0.3375], ["H", 0.5, 0.3333, 0.3375], ["H", 0.6667, 0.6667, 0.3375], ["H", 0.8333, 0.0, 0.3375], ["H", 0.6667, 0.1667, 0.3375], ["H", 0.8333, 0.5, 0.3375], ["H", 0.0, 0.8333, 0.3375], ["H", 0.0, 0.3333, 0.3375], ["Si", 0.0017, 0.4946, 0.0023], ["Si", 0.1589, 0.8223, 0.9976], ["Si", 0.9983, 0.0068, 0.9983], ["Si", 0.169, 0.3347, 0.0011], ["Si", 0.3313, 0.6668, 0.0015], ["Si", 0.3352, 0.1698, 0.9985], ["Si", 0.4997, 0.4998, 1.0], ["Si", 0.663, 0.8332, 0.0006], ["Si", 0.4986, 0.9985, 0.0003], ["Si", 0.6721, 0.3329, 0.9991], ["Si", 0.8333, 0.6675, 0.998], ["Si", 0.8273, 0.1616, 0.0016], ["C", 0.1645, 0.6644, 0.0147], ["C", 0.3281, 0.9966, 0.0107], ["C", 0.1681, 0.1671, 0.0131], ["C", 0.3342, 0.5012, 0.0142], ["C", 0.4975, 0.8325, 0.0145], ["C", 0.5034, 0.3333, 0.0126], ["C", 0.667, 0.6666, 0.0124], ["C", 0.8312, 0.9978, 0.014], ["C", 0.6635, 0.1653, 0.0145], ["C", 0.8359, 0.5022, 0.0128], ["C", 0.9992, 0.8361, 0.011], ["C", 0.9982, 0.327, 0.0144], ["Si", 0.1662, 0.6667, 0.0548], ["Si", 0.3317, 0.9991, 0.0532], ["Si", 0.1669, 0.1664, 0.054], ["Si", 0.3336, 0.5003, 0.0546], ["Si", 0.4996, 0.8332, 0.0546], ["Si", 0.5008, 0.333, 0.0537], ["Si", 0.6669, 0.6666, 0.0538], ["Si", 0.8331, 0.9994, 0.0544], ["Si", 0.6657, 0.1664, 0.0546], ["Si", 0.8336, 0.5007, 0.054], ["Si", 0.0, 0.8341, 0.0532], ["Si", 0.9997, 0.3317, 0.0548], ["C", 0.1667, 0.5, 0.0678], ["C", 0.3333, 0.8333, 0.0678], ["C", 0.1667, 1.0, 0.0678], ["C", 0.3333, 0.3333, 0.0678], ["C", 0.5, 0.6667, 0.0678], ["C", 0.5, 0.1667, 0.0678], ["C", 0.6667, 0.5, 0.0678], ["C", 0.8333, 0.8333, 0.0678], ["C", 0.6667, 1.0, 0.0678], ["C", 0.8333, 0.3333, 0.0678], ["C", 0.0, 0.6667, 0.0678], ["C", 0.0, 0.1667, 0.0678], ["Si", 0.1667, 0.5, 0.1087], ["Si", 0.3333, 0.8333, 0.1087], ["Si", 0.1667, 1.0, 0.1087], ["Si", 0.3333, 0.3333, 0.1087], ["Si", 0.5, 0.6667, 0.1087], ["Si", 0.5, 0.1667, 0.1087], ["Si", 0.6667, 0.5, 0.1087], ["Si", 0.8333, 0.8333, 0.1087], ["Si", 0.6667, 1.0, 0.1087], ["Si", 0.8333, 0.3333, 0.1087], ["Si", 0.0, 0.6667, 0.1087], ["Si", 0.0, 0.1667, 0.1087], ["C", 0.1667, 0.6667, 0.1223], ["C", 0.3333, 0.0, 0.1223], ["C", 0.1667, 0.1667, 0.1223], ["C", 0.3333, 0.5, 0.1223], ["C", 0.5, 0.8333, 0.1223], ["C", 0.5, 0.3333, 0.1223], ["C", 0.6667, 0.6667, 0.1223], ["C", 0.8333, 0.0, 0.1223], ["C", 0.6667, 0.1667, 0.1223], ["C", 0.8333, 0.5, 0.1223], ["C", 0.0, 0.8333, 0.1223], ["C", 0.0, 0.3333, 0.1223], ["Si", 0.1667, 0.6667, 0.1631], ["Si", 0.3333, 0.0, 0.1631], ["Si", 0.1667, 0.1667, 0.1631], ["Si", 0.3333, 0.5, 0.1631], ["Si", 0.5, 0.8333, 0.1631], ["Si", 0.5, 0.3333, 0.1631], ["Si", 0.6667, 0.6667, 0.1631], ["Si", 0.8333, 0.0, 0.1631], ["Si", 0.6667, 0.1667, 0.1631], ["Si", 0.8333, 0.5, 0.1631], ["Si", 0.0, 0.8333, 0.1631], ["Si", 0.0, 0.3333, 0.1631], ["C", 1.0, 0.5, 0.1766], ["C", 0.1667, 0.8333, 0.1766], ["C", 0.0, 0.0, 0.1766], ["C", 0.1667, 0.3333, 0.1766], ["C", 0.3333, 0.6667, 0.1766], ["C", 0.3333, 0.1667, 0.1766], ["C", 0.5, 0.5, 0.1766], ["C", 0.6667, 0.8333, 0.1766], ["C", 0.5, 1.0, 0.1766], ["C", 0.6667, 0.3333, 0.1766], ["C", 0.8333, 0.6667, 0.1766], ["C", 0.8333, 0.1667, 0.1766], ["Si", 1.0, 0.5, 0.2174], ["Si", 0.1667, 0.8333, 0.2174], ["Si", 0.0, 0.0, 0.2174], ["Si", 0.1667, 0.3333, 0.2174], ["Si", 0.3333, 0.6667, 0.2174], ["Si", 0.3333, 0.1667, 0.2174], ["Si", 0.5, 0.5, 0.2174], ["Si", 0.6667, 0.8333, 0.2174], ["Si", 0.5, 1.0, 0.2174], ["Si", 0.6667, 0.3333, 0.2174], ["Si", 0.8333, 0.6667, 0.2174], ["Si", 0.8333, 0.1667, 0.2174], ["C", 0.1667, 0.6667, 0.2311], ["C", 0.3333, 0.0, 0.2311], ["C", 0.1667, 0.1667, 0.2311], ["C", 0.3333, 0.5, 0.2311], ["C", 0.5, 0.8333, 0.2311], ["C", 0.5, 0.3333, 0.2311], ["C", 0.6667, 0.6667, 0.2311], ["C", 0.8333, 0.0, 0.2311], ["C", 0.6667, 0.1667, 0.2311], ["C", 0.8333, 0.5, 0.2311], ["C", 0.0, 0.8333, 0.2311], ["C", 0.0, 0.3333, 0.2311], ["H", 0.1667, 0.6667, 0.2542], ["H", 0.3333, 0.0, 0.2542], ["H", 0.1667, 0.1667, 0.2542], ["H", 0.3333, 0.5, 0.2542], ["H", 0.5, 0.8333, 0.2542], ["H", 0.5, 0.3333, 0.2542], ["H", 0.6667, 0.6667, 0.2542], ["H", 0.8333, 0.0, 0.2542], ["H", 0.6667, 0.1667, 0.2542], ["H", 0.8333, 0.5, 0.2542], ["H", 0.0, 0.8333, 0.2542], ["H", 0.0, 0.3333, 0.2542], ["O", 0.2535, 0.2348, 0.7334], ["Nb", 0.9186, 0.5974, 0.8142], ["Nb", 0.8144, 0.8164, 0.8645], ["O", 0.7037, 0.3349, 0.9644], ["Ti", 0.8881, 0.299, 0.7743], ["O", 0.6407, 0.8271, 0.6276], ["O", 0.9998, 0.6596, 0.6768], ["O", 0.5791, 0.3365, 0.72], ["O", 0.5404, 0.3392, 0.7775], ["O", 0.611, 0.7268, 0.8724], ["O", 0.8012, 0.3761, 0.7433], ["O", 0.8292, 0.6953, 0.8957], ["O", 0.4755, 0.4911, 0.6268], ["O", 0.3958, 0.9598, 0.7834], ["O", 0.7174, 0.4101, 0.828], ["Nb", 0.8312, 0.3044, 0.9372], ["O", 0.1408, 0.7328, 0.9071], ["Nb", 0.6978, 0.2557, 0.711], ["O", 0.1901, 0.3467, 0.9654], ["O", 0.3471, 0.3354, 0.6704], ["O", 0.8575, 0.1932, 0.6276], ["Nb", 0.6742, 0.4915, 0.7484], ["O", 0.0915, 0.0095, 0.8182], ["Nb", 0.856, 0.8564, 0.7238], ["O", 0.0128, 0.3162, 0.7416], ["O", 0.6464, 0.3312, 0.6255], ["O", 0.8361, 0.6708, 0.9621], ["O", 0.4374, 0.4784, 0.9081], ["O", 0.8595, 0.8359, 0.6805], ["Nb", 0.5853, 0.2568, 0.8071], ["O", 0.132, 0.7723, 0.9628], ["O", 0.1996, 0.0212, 0.7696], ["O", 0.0309, 0.019, 0.6278], ["O", 0.5266, 0.5561, 0.746], ["O", 0.165, 0.505, 0.6664], ["O", 0.8016, 0.5793, 0.7797], ["Nb", 0.1916, 0.0258, 0.73], ["O", 0.4701, 0.6568, 0.6748], ["O", 0.8449, 0.8729, 0.767], ["O", 0.0392, 0.91, 0.925], ["O", 0.6579, 0.8126, 0.7171], ["Nb", 0.2385, 0.9599, 0.8092], ["Nb", 0.3298, 0.3445, 0.9409], ["O", 0.0089, 0.4975, 0.6272], ["Nb", 0.6229, 0.9603, 0.9377], ["O", 0.3129, 0.6431, 0.8637], ["Nb", 0.9465, 0.7173, 0.9269], ["Ti", 0.3383, 0.4891, 0.6547], ["O", 0.6519, 0.8435, 0.9658], ["O", 0.1728, 0.3398, 0.627], ["O", 0.8648, 0.7199, 0.8365], ["O", 0.8551, 0.3131, 0.6827], ["Ti", 0.4908, 0.8252, 0.6483], ["O", 0.0327, 0.8418, 0.727], ["Nb", 0.9911, 0.0752, 0.9223], ["Nb", 0.9226, 0.9906, 0.8], ["O", 0.9581, 0.9845, 0.8804], ["Ti", 0.4548, 0.9467, 0.7483], ["O", 0.9451, 0.1667, 0.7905], ["Nb", 0.466, 0.6493, 0.7209], ["Nb", 0.433, 0.6393, 0.8926], ["O", 0.3412, 0.1968, 0.9629], ["Nb", 0.5222, 0.3184, 0.6561], ["O", 0.5539, 0.1915, 0.6768], ["O", 0.9294, 0.5057, 0.923], ["O", 0.6998, 0.1883, 0.7895], ["O", 0.7814, 0.9643, 0.9182], ["O", 0.1925, 0.2093, 0.9143], ["O", 0.4975, 0.9736, 0.6271], ["O", 0.0175, 0.4709, 0.9674], ["O", 0.0592, 0.2272, 0.6759], ["O", 0.3403, 0.6696, 0.626], ["Ti", 0.179, 0.707, 0.8674], ["O", 0.3389, 0.1797, 0.628], ["O", 0.9936, 0.0416, 0.9637], ["O", 0.6356, 0.0813, 0.7298], ["O", 0.8372, 0.6738, 0.6281], ["O", 0.019, 0.5843, 0.8493], ["O", 0.1872, 0.0543, 0.6831], ["O", 0.9635, 0.2446, 0.9222], ["O", 0.3478, 0.9887, 0.7254], ["Ti", 0.9792, 0.3273, 0.654], ["O", 0.2426, 0.866, 0.8455], ["O", 0.3147, 0.6667, 0.9663], ["O", 0.1634, 0.8084, 0.6263], ["O", 0.8081, 0.1535, 0.9664], ["O", 0.9639, 0.4514, 0.7958], ["O", 0.9878, 0.0577, 0.7226], ["O", 0.7789, 0.6364, 0.7208], ["O", 0.4018, 0.7554, 0.7415], ["O", 0.5055, 0.9931, 0.9652], ["O", 0.3325, 0.8047, 0.6725], ["Nb", 0.1574, 0.6142, 0.9399], ["O", 0.2802, 0.4767, 0.7119], ["O", 0.7923, 0.9232, 0.8297], ["Ti", 0.8331, 0.6702, 0.6677], ["Ti", 0.1659, 0.1438, 0.6545], ["O", 0.4858, 0.4913, 0.9649], ["O", 0.0859, 0.7562, 0.7998], ["O", 0.4031, 0.1338, 0.825], ["O", 0.4775, 0.8063, 0.9149], ["Nb", 0.1257, 0.2832, 0.7172], ["Nb", 0.1548, 0.6793, 0.6559], ["O", 0.6759, 0.1502, 0.9185], ["O", 0.6552, 0.4962, 0.671], ["O", 0.2328, 0.5357, 0.9158]]}, "definitions": "The barrier for holes is the channel's valence edge less the insulator's, and that for electrons is the insulator's conduction edge less the channel's. By our own rule, the glass's valence edge passes over one filled level for every 20 anions, which in oxides usually puts it 0.2 to 0.7 eV under the highest, and with nitrogen can put it further. Its conduction edge passes over up to as many empty levels that are spread over fewer than ten atoms.", "run_times": ["r²SCAN and HSE06 on the channel's crystal (8 atoms): 8 s on 16 vCPUs (Intel Xeon).", "melt, quench and vibrations of the glass with PET-MAD, 6 runs (104 atoms): 1,770 to 3,631 s each on 4 vCPUs (AMD EPYC).", "r²SCAN relaxation of the glass in the DFT code, 6 runs (104 atoms): 393 to 1,127 s each on 16 vCPUs (AMD EPYC, Intel Xeon).", "levels of the glass in the DFT code, once with HSE06 and twice with dielectric-dependent PBE0, 6 runs (104 atoms): 400 to 1,163 s each on 16 vCPUs (AMD EPYC, Intel Xeon).", "melt and quench of the insulator on the channel with PET-MAD, 10 runs (274 atoms): 1,018 to 2,851 s each on 16 vCPUs (AMD EPYC, Intel Xeon).", "r²SCAN relaxation of the stack in the DFT code, 10 runs (370 atoms): 325 to 964 s each on 16 vCPUs (Intel Xeon)."]}